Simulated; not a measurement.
{"formula": "PbIn2CrF8", "space_group": "P-1", "property": "orbital make-up of the electronic states", "method": {"name": "r²SCAN+U (U = 1 eV on Cr), with Löwdin's projections of the states", "program": "our DFT code", "known_error": "In our tests on eleven compounds of Cr to Ni, VASP's U, which acts on other orbitals than our DFT code's, gave the d states 1 to 9 points more of the valence edge, in one made the lowest empty state another band's, and moved the d states' centre up by up to 0.4 eV and the anion's p down by up to 0.6 in the five where those were compared, while another choice of orbitals often changes a share by 10 to 60% of itself."}, "notes": ["Our DFT code projects the states on free atoms' orbitals, made orthogonal by Löwdin's method, and our own script averages over energy, so counts and shares are approximate.", "A shell's centre is the mean energy of the middle 80% of its filled states, over all its element's atoms, and its marks are the means around their 10% and 90% points. Its count includes its share of the bonds, so a formally empty shell has one too.", "What a shell has below the lowest energy that is counted, as in the 2s bands of N, O and F, is left out, so its count can be short.", "Energies are from the valence-band top, and states are counted down to −12 eV, or −17 for Pb 6s and In 5s. A shell may have gaps between its marks, so its centre is a mean and needn't be a level. Weight in a distant band can pull a mark far out, and the centre too.", "The U lowers the filled states of the shell that it acts on and raises the empty ones, so these figures depend on its size.", "The shares of the highest filled and the lowest empty state are means over any states that are degenerate with them. Those within 0.3 eV can differ, since a flatter band nearby can outweigh that state.", "The rest of the states lies in shells that aren't named, such as most elements' outer s, or in no orbital, as between the atoms. Most metals' empty p shells aren't projected on, so their neighbours' counts and shares take in part of that weight.", "These states are calculated without spin–orbit coupling, which would split In 5p and Pb 6p.", "The remaining notes are on the crystal's structure and ground state.", "In our tests on five chlorides and bromides, the gap in r²SCAN with a U was up to 1.5 eV too narrow. We have tested no fluoride, whose gap may be several eV too narrow.", "r²SCAN+U can choose the wrong magnetic order, or give one to a crystal that really has none."], "caution": "The crystal's structure or ground state is in some doubt; see the notes after the results.", "structure": {"cell": {"a": 5.252, "b": 5.513, "c": 6.429, "alpha": 91.87, "beta": 93.02, "gamma": 92.4}, "sites": [["Pb", "1a", 0, 0, 0], ["In", "2i", 0.459, 0.5404, 0.715], ["Cr", "1b", 0, 0, 0.5], ["F", "2i", 0.1034, 0.7358, 0.6745], ["F", "2i", 0.1671, 0.2302, 0.7117], ["F", "2i", 0.3703, 0.1039, 0.2363], ["F", "2i", 0.3026, 0.6051, 0.0356]], "relaxed_in": "r²SCAN+U (U = 1 eV on Cr)", "starting_structure": "a calculated one from the Alexandria database"}, "values": {"filled_shells": {"Pb 6s": {"electrons_per_atom": 1.9, "centre_eV": -6.32, "lower_mark_eV": -8.6, "upper_mark_eV": -2.5}, "Pb 6p": {"electrons_per_atom": 0.6, "centre_eV": -5.48, "lower_mark_eV": -6.5, "upper_mark_eV": -3.1}, "In 5s": {"electrons_per_atom": 0.8, "centre_eV": -4.49, "lower_mark_eV": -7.6, "upper_mark_eV": -1.0}, "In 5p": {"electrons_per_atom": 0.8, "centre_eV": -4.0, "lower_mark_eV": -6.5, "upper_mark_eV": -1.1}, "Cr 3d": {"electrons_per_atom": 4.3, "centre_eV": -1.21, "lower_mark_eV": -5.8, "upper_mark_eV": 0.0}, "F 2p": {"electrons_per_atom": 5.6, "centre_eV": -4.9, "lower_mark_eV": -6.6, "upper_mark_eV": -3.6}}, "shares_within_0.3_eV_of_the_valence_band_top_percent": {"Cr 3d": 81, "F 2p": 10, "In 5p": 1, "In 5s": 1, "the rest": 7}, "shares_within_0.3_eV_of_the_conduction_band_bottom_percent": {"In 5s": 37, "Cr 3d": 22, "Pb 6p": 11, "F 2p": 11, "In 5p": 8, "the rest": 10}, "shares_of_the_highest_filled_state_percent": {"Cr 3d": 82, "F 2p": 10, "the rest": 7}, "shares_of_the_lowest_empty_state_percent": {"In 5s": 34, "Cr 3d": 25, "Pb 6p": 14, "F 2p": 9, "In 5p": 7, "the rest": 11}, "other_spins_edge_below_the_valence_band_top_eV": 0.87, "other_spins_edge_above_the_conduction_band_bottom_eV": 0.25, "top_and_bottom_have_opposite_spins": false}, "ground_state": {"method": "r²SCAN+U", "program": "our DFT code", "energy_above_hull_meV_per_atom": 78, "magnetic_order": "ferromagnetic", "kind_of_order_is_decided_in_this_method": false}, "notes_on_the_results": {"notes": ["The remaining notes are on the crystal's structure and ground state.", "The magnetic order is undecided, since the lowest states are too close to rank with confidence.", "The gap depends on the order: in r²SCAN+U and on the same k-points, another state, with opposed spins and no net moment, has a gap that is 0.11 eV wider.", "The electrons with a U may settle in several states, and this is the lowest that a search found in this cell."]}, "run_times": {"this_property": ["Our DFT code, r²SCAN+U single point with density of states (12 atoms, 100 k-points, 990-point k-mesh for the density of states, spin-polarised): 2.1 min on 16 vCPUs (Intel Xeon)."]}}